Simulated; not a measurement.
{"kind": "the pinning of a ferroelectric domain wall by a point defect", "material": "PbTiO₃", "phase": "the tetragonal perovskite (P4mm), whose non-polar parent is cubic", "condition": "a bulk crystal with a and b held at SrTiO₃'s measured lattice constant (doi:10.1007/s002690000103) and c relaxed, as in an epitaxial film", "wall": "180° wall on (100)", "defect": "N in place of O, with a charge of −1", "site": "at (0.5, 0.5, 0) of the non-polar parent's cell", "method": "Plane-wave PAW DFT at 0 K, with no applied field and no zero-point energy, in our DFT code, whose builds are named with the runs below. The main method is r²SCAN+rVV10, on whose forces the structures were relaxed. The periodic cell has 180 sites and two walls, and is 35 Å long. Its vectors are held at the clean cell's, midway through a step. The defect repeats every 7.8 Å along the wall, one to 65 Å², and every energy is for that area. A uniform background balances its charge, with no correction. Its images make a charged sheet, whose field can attract a wall that is more polarisable than a domain. One wall was put at 4 places, 3.9 Å apart. At each, the defect began on its own site, wherever the switching had carried that, and its diffusion wasn't searched. Deep in a domain the defect lies 9.8 Å or more from either wall. Each time DFT relaxed it, the learned potential PET-MAD then relaxed 11 shaken copies, and DFT tried the lowest other forms that it found, and those from the wall's other places, if any. A wall's stated distance leaves out any slide or lean of under a fifth of a step. At its lowest place, the host's moves and any empty site count from a clean cell whose wall lies only about there, which can shift them by 0.1 Å or more. A climbing elastic band joins each place to the next. It began on the clean wall's path, and on another too where PET-MAD found a lower one from other orders of the moving rows. The wall was held flat, so that all the rows of atoms in one plane reverse together, and PET-MAD proposed the band's steps. A wall that moves row by row meets lower barriers. The values in r²SCAN, PBEsol, LDA and HSE06 are single points on the main method's structures, which tend to agree better than separate relaxations would. In one test such points' barriers in the LDA and HSE06 changed by 15 mJ/m² with the cell's length, or about a fifth of a typical 180° wall's. Our DFT code's energies are on a shifted 3×3×1 k-mesh, where the relaxations and the images of the bands had 2×2×1, at a cutoff of 540 eV (510 in HSE06). Its search for lower electronic states was on for each of those points, which were closed shells, without spin.", "numerical_checks": "For 55 cases in AlN, GaN and ZnO, a cell of 1.5 or 2 times the area, with longer columns, changed 54 bindings by 0.012 eV on average (7% of their mean size, and 0.15 eV at most, though some under 0.04 eV rose by half or more), and one by 0.22 eV, or 46% (GaN's N vacancy with a charge of +3, which took another form in the wider cell). But the barrier through the defect, less the clean wall's, fell in 46 of the 47 that have one, on average by about 100% of its mean size, and in nine enough to change its sign. For three defects in PbTiO₃, at 2.25 times the area, those two changes were 27% and 87%. For six at HfO₂'s Pbca wall, at twice the area, they were 7% and 104%, and for a charged vacancy the second changed sign. At another of HfO₂'s (010) walls three bindings fell by 8 to 38%, most for a charged vacancy that had held the wall partway through a step. So barriers, and such bindings, hold only for the cell that is named. Other walls of fluorites, and the niobates, hadn't been compared so. In 16 cases VASP's bindings on the same structures differed by 4% on average. Three times as many shaken copies changed none of 15 defects in AlN, HfO₂ and PbTiO₃ by over 1 meV, but shakes can miss a lower form altogether. Only fluorites can have had such starts, and the method says if they did. ", "series": ["The 180° wall on (100), in PbTiO₃, a bulk crystal with a and b held at SrTiO₃'s measured lattice constant (doi:10.1007/s002690000103) and c relaxed, as in an epitaxial film, with a defect at (0.5, 0.5, 0) of the non-polar parent's cell, in a supercell of 180 sites, changing the defect"], "lab_check": "No measured barrier or binding energy was found, nor any directly measured wall energy, so those are unchecked. The check on walls' widths was missed. In the main method PbTiO₃'s 90° wall has a width 2ξ of 3.5 Å, against 10 to 15 Å imaged at room temperature (65 to 77% less), and its energy of 70 mJ/m² is 40% above an estimate from those images (both as quoted in arXiv:cond-mat/0109257). Its 180° wall on SrTiO₃'s lattice goes from −90% to +90% in 1.4 cells, against 2 to 3 (arXiv:2209.01912). BaTiO₃'s 90° wall couldn't be compared, since its unstrained tetragonal phase is unstable at 0 K. PbTiO₃'s c/a is 1.086 in the main method and 1.167 in plain r²SCAN, against 1.064 at room temperature (2 and 10% more; doi:10.1107/S2052520616005114). Fe paired with an oxygen vacancy pins walls more than Nb does, as the hardening of PZT suggests (PMC5458888).", "frame": "The wall lies in the xy plane, with the domain A above it and B below, and a step moves it upwards, so that B grows. From the non-polar parent, A's cations are shifted against its anions towards +x, and B's towards −x, and at a 90° wall both towards +z as well. A row is a line of atoms along x.", "meanings": "The binding energy is how far the lowest of the wall's places lies below the defect deep in the domain that it prefers. It's about zero or negative for a defect that repels the wall. The highest climb is the largest rise from any place to a later one as the wall passes, where steps beyond those calculated are taken to have the clean barrier.", "binding_energy_eV": {"r²SCAN+rVV10": 0.15, "r²SCAN": 0.152, "PBEsol": 0.148, "LDA": 0.162, "HSE06": 0.159}, "energy_deep_in_B_less_that_deep_in_A_eV": {"r²SCAN+rVV10": 0.001, "r²SCAN": 0.001, "PBEsol": 0.001, "LDA": 0.002, "HSE06": 0.002}, "clean_wall's_barrier_eV": {"r²SCAN+rVV10": 0.335, "r²SCAN": 0.349, "PBEsol": 0.336, "LDA": 0.379, "HSE06": 0.417}, "barrier_of_the_step_through_the_defect_upwards_and_downwards_eV": {"r²SCAN+rVV10": [0.244, 0.243], "r²SCAN": [0.255, 0.255], "PBEsol": [0.234, 0.234], "LDA": [0.265, 0.264], "HSE06": [0.334, 0.335]}, "highest_climb_to_pass_the_defect_upwards_and_downwards_eV": {"r²SCAN+rVV10": [0.486, 0.485], "r²SCAN": [0.501, 0.5], "PBEsol": [0.484, 0.483], "LDA": [0.543, 0.541], "HSE06": [0.578, 0.577]}, "agreement": "The methods agree on the sign of the defect's binding energy to the wall, and span 9% of the largest value. The methods agree on the sign of the barrier of the step through the defect, as the mean of its two directions, less the clean wall's, and span 27% of the largest value. The methods agree on the sign of the highest climb to pass the defect, in the harder direction, less the clean wall's barrier, and span 10% of the largest value.", "as_the_wall_passes": {"states": ["defect deep in A", "wall 5.9 Å below the defect", "top of band 1", "wall 2.0 Å below the defect", "top of band 2", "wall 2.0 Å above the defect", "top of band 3", "wall 5.9 Å above the defect", "defect deep in B"], "energies_eV": {"r²SCAN+rVV10": [0.0, -0.02, 0.231, -0.15, 0.093, -0.15, 0.231, -0.018, 0.001], "r²SCAN": [0.0, -0.02, 0.242, -0.152, 0.104, -0.152, 0.243, -0.018, 0.001], "PBEsol": [0.0, -0.02, 0.233, -0.148, 0.087, -0.147, 0.233, -0.019, 0.001], "LDA": [0.0, -0.02, 0.261, -0.162, 0.103, -0.162, 0.263, -0.018, 0.002], "HSE06": [0.0, -0.018, 0.305, -0.159, 0.176, -0.159, 0.306, -0.017, 0.002]}}, "in_r²SCAN+rVV10": {"clean_wall_energy_mJ_per_m2": 177, "single_domain": {"lattice_Å": {"a": 3.905, "c": 4.133}, "tensile_stress_GPa": {"a": 1.4, "c": 0.0}, "change_of_polarisation_as_the_wall_passes_by_Berry_phases_µC_per_cm2": 180.6}, "deep_in_A": {"N in place of O": {"distances_to_the_nearest_counter_ions_Å": [1.78, 2.25, 2.68, 2.7, 2.71, 2.73], "Bader_charge": -1.47}, "furthest_move_of_a_host_atom": "Pb, by 0.09 Å"}, "deep_in_B": {"N in place of O": {"distances_to_the_nearest_counter_ions_Å": [1.78, 2.25, 2.68, 2.7, 2.71, 2.72], "Bader_charge": -1.47}, "furthest_move_of_a_host_atom": "Pb, by 0.09 Å"}, "at_the_lowest_of_the_wall's_places": {"N in place of O": {"distances_to_the_nearest_counter_ions_Å": [1.81, 2.19, 2.49, 2.73, 2.76, 2.85], "Bader_charge": -1.48}, "furthest_move_of_a_host_atom": "Pb, by 0.13 Å"}}, "from_the_last_filled_level_to_the_first_empty_one_on_the_k-mesh_deep_in_A_deep_in_B_and_at_the_lowest_place_eV": {"r²SCAN+rVV10": [2.16, 2.16, 2.22], "HSE06": [3.03, 3.03, 3.09], "with_the_walls_and_no_defect": {"r²SCAN+rVV10": 2.45, "HSE06": 3.34}}, "structure_in_r²SCAN+rVV10": {"about": "The atoms within 3.9 Å of the defect at the lowest of the wall's places, in Å from it.", "atoms": ["N 0.000 0.000 0.000", "Ti -1.812 0.036 0.068", "Ti 2.189 0.072 0.074", "Pb 0.093 -1.736 -1.787", "Pb 0.070 2.054 -1.796", "Pb 0.361 -1.878 1.995", "O 2.033 1.954 0.070", "O 2.006 -1.986 0.078", "O -2.095 -0.061 -1.904", "O 1.988 -0.012 2.041", "Pb 0.359 1.975 2.023", "O 2.148 -0.075 -1.908", "O -2.136 -1.978 0.079", "O -2.175 1.958 0.069", "O -2.171 -0.011 2.041", "O 0.151 -0.022 -3.792", "O -0.063 3.861 0.051"]}, "run_times": ["r²SCAN+rVV10 relaxation of the unit cell in our DFT code, with starts or steps proposed by the learned potential PET-MAD, and its Berry phases, 2 runs (5 atoms): 31 to 37 s each on 8 vCPUs (AMD EPYC).", "r²SCAN+rVV10 relaxations and elastic bands of a clean wall in our DFT code, with starts or steps proposed by the learned potential PET-MAD (45 atoms): 1,074 s on 8 vCPUs (AMD EPYC).", "r²SCAN+rVV10 single points in our DFT code, with a search for lower electronic states (45 atoms): 263 s on 8 vCPUs (AMD EPYC).", "r²SCAN+rVV10 relaxations and elastic bands of the clean wall in the defect's cell, in our DFT code, with starts or steps proposed by the learned potential PET-MAD (180 atoms): 1,959 s on 16 vCPUs (AMD EPYC).", "r²SCAN+rVV10 relaxations of the defect with the wall at one place, in our DFT code, with starts or steps proposed by the learned potential PET-MAD, 6 runs (180 atoms): 227 to 619 s each on 16 vCPUs (AMD EPYC, Intel Xeon).", "r²SCAN+rVV10 relaxations in our DFT code, where the defect's forms at the wall's places differed, from each other's: 9 s on 16 vCPUs (AMD EPYC).", "r²SCAN+rVV10 elastic bands of one step of the wall, in our DFT code, with starts or steps proposed by the learned potential PET-MAD, 3 runs (180 atoms): 1,254 to 1,655 s each on 16 vCPUs (AMD EPYC).", "r²SCAN+rVV10 single points in our DFT code, with a search for lower electronic states, 2 runs (180 atoms): 2,057 to 3,384 s each on 16 vCPUs (AMD EPYC, Intel Xeon 6975P-C).", "r²SCAN single points in our DFT code, with a search for lower electronic states, 2 runs (180 atoms): 1,977 to 3,671 s each on 16 vCPUs (AMD EPYC, AMD EPYC 9755).", "PBEsol single points in our DFT code, with a search for lower electronic states, 2 runs (180 atoms): 1,172 to 1,201 s each on 16 vCPUs (Intel Xeon, Intel Xeon 6975P-C).", "LDA single points in our DFT code, with a search for lower electronic states, 2 runs (180 atoms): 327 to 1,114 s each on 16 vCPUs (AMD EPYC, Intel Xeon 6975P-C).", "HSE06 single points in our DFT code, with a search for lower electronic states, 2 runs (180 atoms): 246 to 434 s each on one H100."]}